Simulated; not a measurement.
{"formula": "MnF3", "space_group": "P4_2/mnm", "property": "magnetic ordering temperature, exchange couplings and magnons", "method": {"name": "r²SCAN+U (U = 1.7 eV on Mn) fit to collinear orders' energies, with a classical Monte Carlo", "program": "The DFT code and UppASD 6.0.2", "known_error": "On oxides and fluorides with a U it was mostly too low, and came within a quarter of the measured ordering temperature for 7 of 9 in our first test but only 1 of 11 in a second, where it gave 0.1 to 2 times the measured one, and it was far too high for a ferromagnetic iodide."}, "notes": ["The couplings are from the energies of collinear orders, with the relaxed crystal held. 18 runs were made, in cells of up to 32 atoms. The k-meshes have 24 to 75 points.", "The magnons are from linear spin-wave theory without anisotropy.", "The Curie–Weiss temperature is much rougher than an ordering temperature, and can have the wrong sign where couplings compete.", "A coupling's neighbours are the number of such pairs that an atom of its first site has, on average.", "With the same couplings, quantum spins S would have mean-field and Curie–Weiss temperatures (S + 1)/S times as large as these classical ones.", "With a U the couplings and magnons may still be too strong. Classical spins order too low, which can hide that in the temperature.", "The remaining notes are on the crystal's structure and ground state.", "In our tests on five chlorides and bromides, the gap in r²SCAN with a U was up to 1.5 eV too narrow. We have tested no fluoride, whose gap may be several eV too narrow.", "r²SCAN+U can choose the wrong magnetic order, or give one to a crystal that really has none."], "caution": "Some of these results are doubtful; see the notes after them.", "values": {"neel_temperature_K": 129, "mean_field_temperature_K": 201, "curie_weiss_temperature_K": 159, "model_keeps_the_order": true, "magnon_bandwidth_meV": 48, "fastest_magnon_speed_km_per_s": 2.9, "slowest_magnon_speed_km_per_s": 1.6, "mean_spins_with_what_they_induce_μB": {"Mn": 4.0}, "chief_couplings": [{"pair": "Mn–Mn", "distance_Å": 2.97, "neighbours": 1, "spins": "opposed", "J_meV": -6.9}, {"pair": "Mn–Mn", "distance_Å": 3.69, "neighbours": 4, "spins": "parallel", "J_meV": 11.4}, {"pair": "Mn–Mn", "distance_Å": 4.9, "neighbours": 4, "spins": "parallel", "J_meV": 0.6}, {"pair": "Mn–Mn", "distance_Å": 5.47, "neighbours": 4, "spins": "opposed", "J_meV": 0.34}, {"pair": "Mn–Mn", "distance_Å": 6.93, "neighbours": 2, "spins": "parallel", "J_meV": -0.7}]}, "measured": ["Measured on MnF3 (C2/c): Curie-Weiss temperature 8 K.", "Measured on MnF3 (C2/c): Curie-Weiss temperature 8 K (Curie-Weiss fit above about 50 K, magnetic susceptibility).", "Measured on MnF3 (C2/c): Néel temperature 47 K (magnetic susceptibility maximum).", "Measured on MnF3 (perovskite): Néel temperature 43 K."], "structure": {"cell": {"a": 4.899, "c": 8.47}, "sites": [["Mn", "4e", 0, 0, 0.1755], ["F", "4f", 0.1744, 0.1744, 0], ["F", "8j", 0.1963, 0.1963, 0.3202]], "relaxed_in": "r²SCAN+U (U = 1.7 eV on Mn)", "starting_structure": "a calculated one from the Materials Project"}, "ground_state": {"method": "r²SCAN+U", "program": "dft", "energy_above_hull_meV_per_atom": 45, "magnetic_order": "antiferromagnetic"}, "notes_on_the_results": {"notes": ["They are fitted to E = −Σ J e·e over pairs of unit vectors, so a positive J favours parallel spins. There are 9 couplings, out to 7.4 Å, which take in those of longer bonds. Of the couplings, 4 are too small to tell from none, and taken as none. The fit has no separate term for one bond within that reach, at 6.93 Å, so its coupling is either missing or taken in by others. The fit misses the energies by 0.39 meV per spin, where those energies span 53 meV per spin.", "All of one atom's couplings add up to: Mn +52.1 meV. In such a sum each counts as positive where it favours this order. In the model, parallel spins lie 5.5 meV per spin above this order, with the structure held.", "In the model this order is stable against every small turn, so no spiral, canting or other order lies lower.", "The remaining notes are on the crystal's structure and ground state.", "The crystal lies 45 meV per atom above another structure of this formula, a measured one (COD 2310706) in space group C2/c."]}, "run_times": {"this_property": ["r²SCAN+U single point, 12 runs (spin-polarised): from 16 s (16 atoms, 75 k-points) to 59 s (32 atoms, 32 k-points) on 4 vCPUs (Intel Xeon), summing to 8.5 min.", "r²SCAN+U single point, 6 runs (32 atoms, spin-polarised): from 7 s (32 k-points) to 19 s (36 k-points) on 16 vCPUs, summing to 84 s.", "UppASD, classical Heisenberg Monte Carlo temperature scan with the model's ground state and spin waves (4 spins and 30 couplings per cell, supercells of some thousands of spins): 23 s on 16 vCPUs (AMD EPYC).", "Together these used 63 vCPU-minutes."]}}